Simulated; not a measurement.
{"formula": "Na2HfSi2O7", "space_group": "P-1", "property": "point defect", "of": {"defect": "N on O's site", "site": ["O", "2i", 0.2196, 0.6139, 0.8348]}, "method": {"name": "r²SCAN supercell at one k-point, searched from several starting structures in PBEsol, relaxed in VASP, given its energies by single points in our DFT code, corrected for its size, and set against HSE06's band edges", "program": "VASP 6.6.1 for the supercells' structures, with our DFT code for their energies, our DFT code for the band edges and the permittivity, and pydefect 0.10.1 for the correction", "known_error": "Twenty-four acceptors' levels were 0.26 eV from measured ones on average, and mostly too deep; formation energies were 0.5 eV off for Schottky and Frenkel pairs, nearly all in halides, and a like calculation of neutral oxygen vacancies was 0.8 eV off. All those tests but the oxygen vacancies' had VASP's energies for the supercells, and not our DFT code's. The cells weren't relaxed again in our DFT code, which would usually change the energies only slightly. A capture's relaxation and emission peak are more sensitive to that."}, "notes": ["Charges from +1 to −1 were calculated, in a supercell of 96 atoms whose images lie 10.6 Å apart. There, at one mean-value k-point, away from Γ, VASP relaxed eleven defect structures with PBEsol, and then, with r²SCAN, the best at each charge that the defect held. A relaxation stops, often at its first step in the second functional, once it is predicted to gain under 4 meV more in the first or 8 meV in the second, and that gain is counted. One that runs out of steps may have up to 50 meV left. The size correction (after Kumagai and Oba) uses a static permittivity of 8.0 to 12.0 by axis. Of three sites it is on the one that is lowest at a charge of −1, by 0.68 and 0.97 eV in PBEsol. Its other charges were started only there, and on another site its levels may differ. Of the seven sites that O has, only three were calculated.", "The remaining notes are on the crystal's structure and ground state.", "The gap in r²SCAN is typically 20 to 30% too narrow, by our tests."], "caution": "Some of these results are doubtful; see the notes after them.", "values": {"host_band_gap_eV": 6.48, "stable_charges": [0, -1], "further_charges_may_be_stable": true, "transition_levels": [{"charges": "0/-1", "above_valence_band_eV": 2.38, "below_conduction_band_eV": 4.1}], "formation_energy_with_fermi_level_at_valence_band_top_eV": {"0": 2.37, "-1": 4.75}, "formation_energy_with_fermi_level_in_mid_gap_eV": 1.51, "growth_for_these_energies": {"favours_the_defect": "most", "chemical_potentials_from_elements_at_0_K_eV": {"N": -1.03, "O": -3.88}, "in_equilibrium_with": ["N₂ gas at 1000 K and 1 bar", "solid HfO₂ from the Materials Project", "solid NaSiON (structure by analogy)"]}, "unpaired_electrons": {"0": 1, "-1": 0}, "capture_of_a_carrier": {"charge_before": 0, "captures": "electron", "zero_phonon_line_eV": 4.1, "relaxation_energy_eV": 1.43, "mean_phonon_energy_meV": 83, "huang_rhys_factor": 17.1, "classical_barrier_to_nonradiative_capture_eV": 1.25, "emission_peak_if_radiative_eV": 2.67, "emission_width_at_300_K_eV": 0.85}}, "structure": {"cell": {"a": 5.43, "b": 6.558, "c": 8.839, "alpha": 70.98, "beta": 87.72, "gamma": 86.04}, "sites": [["Na", "2i", 0.2399, 0.3875, 0.1057], ["Na", "2i", 0.2604, 0.1539, 0.5072], ["Hf", "2i", 0.2783, 0.7925, 0.2725], ["Si", "2i", 0.1867, 0.5606, 0.6643], ["Si", "2i", 0.2737, 0.8516, 0.8549], ["O", "2i", 0.0363, 0.0092, 0.7863], ["O", "2i", 0.0978, 0.5062, 0.326], ["O", "2i", 0.2196, 0.6139, 0.8348], ["O", "2i", 0.2167, 0.7804, 0.5138], ["O", "2i", 0.3218, 0.7849, 0.0438], ["O", "2i", 0.3879, 0.3713, 0.6627], ["O", "2i", 0.4738, 0.0701, 0.2463]], "relaxed_in": "r²SCAN", "starting_structure": "a calculated one from the Materials Cloud three-dimensional crystals database, as copied in the data set Massive Atomic Diversity"}, "ground_state": {"method": "r²SCAN", "program": "our DFT code", "energy_above_hull_meV_per_atom": 0, "magnetic_order": "none"}, "notes_on_the_results": {"notes": ["Aligned by the mean electrostatic potential, HSE06's valence-band top lies 0.79 eV below r²SCAN's, and its conduction-band bottom 0.27 eV above r²SCAN's, whose gap is 5.41 eV with the supercell's settings. These values leave out spin–orbit coupling, which hardly changes the ground state's gap. Unless it is said below, a deep level stays put while those edges move, so its depth changes by that edge's shift.", "The formation energies and levels are from single points in our DFT code with r²SCAN, at the same k-point, on the structures that VASP relaxed: the perfect cell's and the defect's at charges of +1, 0 and −1. The elements' energies are our DFT code's too, as the chemical potentials are. The structures, the spins, the orbitals that decide which states count and the relaxation that follows a capture are VASP's. So are r²SCAN's own gap and band edges above, and the energy by which the perfect crystal traps a carrier, which therefore compares only roughly with the energies here.", "At a charge of −1, it has 2 Si at 1.67 Å and 2 Na at 2.30 to 2.46 Å, where O had 2 Si at 1.67 Å and 2 Na at 2.37 to 2.53 Å. At a charge of 0, with one unpaired electron and 70% of the atoms' spin on one N, it has 2 Si at 1.74 Å and 2 Na at 2.39 to 2.50 Å, where O had 2 Si at 1.67 Å and 2 Na at 2.37 to 2.53 Å. At a charge of +1, it has 2 Si at 1.73 Å and 2 Na at 2.45 to 2.53 Å, where O had 2 Si at 1.67 Å and 2 Na at 2.37 to 2.53 Å.", "At a charge of 0 the defect can capture an electron from the conduction-band bottom, which frees 4.10 eV. The atoms then move, by 2.9 amu^½ Å in mass-weighted distance, and give 1.43 eV to phonons, so the emission peaks at 2.67 eV. Of that relaxation, 0.46 eV is the correction for the cell's size, mostly for the ions' polarisation beyond it. The motion and its forces are only those within the cell. By the forces that set off that motion, the phonons' mean energy is 83 meV, and so the Huang–Rhys factor is 17. That makes the band 0.81 eV wide at half its height in the cold, and 0.85 eV at 300 K. The two states' parabolas cross 1.2 eV up, which is the classical barrier to capture without light. Any error in HSE06's gap passes into these energies. Stiff modes rule the phonons' mean energy, so the Huang–Rhys factor is a lower bound. The electron is taken from its band's edge, though by this method it first traps itself in this crystal, by perhaps 0.18 eV, which would lower the zero-phonon line by as much. In our tests in GaN, this method's emission peaks were 0.15 to 0.9 eV too low.", "At a charge of +1, but for the move of the valence-band top to HSE06's, holes are bound hardly more deeply than in the perfect crystal, if at all, and may lie on the host. So that charge isn't counted. Whether a charge more positive than 0 is stable isn't known, since that turns on an energy that this method can't give.", "These numbers aren't settled, and are only for information. With the Fermi level at the valence-band top, the formation energy came out at 2.01 eV at a charge of +1. Counted from the valence-band top, the runs put the level (+1/0) at 0.36 eV.", "N₂ and O₂ are taken as no richer than at 1000 K and 1 bar, and all else is at 0 K. With the Fermi level less than 1.73 eV below the conduction-band bottom its energy is below zero, so it would form until it had pushed the Fermi level back.", "Only the nearest neighbours are listed, so longer bonds may be left out. HSE06 often makes so wide a gap too narrow, by a few tenths of an eV or, in the widest, by over 2 eV, so levels may lie further from one edge or both than is given, and one just inside the true gap may be missed. The edges' error also passes into the formation energies of charged states, and of those with a shallow or localised carrier."]}, "run_times": {"this_property": ["Our DFT code, r²SCAN single point (24 atoms, 45 k-points): 7 s on 16 vCPUs (AMD EPYC).", "Our DFT code, HSE06 single point (24 atoms, 18 k-points): 53 s on 16 vCPUs (AMD EPYC).", "Our DFT code, r²SCAN single point with band energies (24 atoms, 72 k-points, bands at 4 k-points): 9 s on 16 vCPUs (AMD EPYC).", "Our DFT code, r²SCAN DFPT Γ-point phonons, permittivity and Born charges with their ground state (24 atoms, 45 k-points, further k-points of its own for the field's response): 70 s on 16 vCPUs (AMD EPYC).", "pydefect, finite-size charge corrections, 12 runs: 2 s each on 4 vCPUs (AMD EPYC), summing to 24 s.", "Our DFT code, r²SCAN single point, 4 runs (96 atoms, 1 k-point): from 76 s (charged cell) to 2.7 min (spin-polarised) on 4 vCPUs (Intel Xeon), summing to 6.7 min.", "Its runs, timed or not, include those on the perfect crystal, and any on an element, but not those behind its hull of competing phases."]}}